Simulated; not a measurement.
{"formula": "Mo2TeSe3", "space_group": "P3m1", "property": "spin–orbit splittings at the band edges", "method": {"name": "r²SCAN with spin–orbit coupling", "program": "dft", "known_error": "In our tests on 11 semiconductors with no atom heavier than tellurium, r²SCAN's split-off energies were typically 5% under the measured ones (in Carrier and Wei, arXiv:cond-mat/0403409), while its gaps are usually too narrow, and its spin splittings have had only one test against measurement (Sakano et al., arXiv:1205.3005)."}, "notes": ["The bands, and so the gap, were made self-consistent with spin–orbit coupling, with no atom moved.", "The remaining notes are on the crystal's structure and ground state.", "Without spin–orbit coupling, a narrow gap in r²SCAN+rVV10 of a compound of Sb, Te, Hg or Tl can be too wide as well as too narrow."], "caution": "The crystal's structure or ground state is in some doubt; see the notes after the results.", "values": {"r²SCAN_gap_without_the_coupling_eV": 0.76, "r²SCAN_gap_with_the_coupling_eV": 0.74, "valence_top_at": "Γ", "conduction_bottom_at": "K", "valence_spin_splitting_meV": 0, "valence_spin_splitting_coefficient_α_eV_Å": 0.07, "conduction_spin_splitting_meV": 19}, "measured": ["Measured on TeMo2Se3 (alloy, P63/mmc): optical gap 1.42 eV (1 layer, photoluminescence peak)."], "structure": {"cell": {"a": 3.362, "c": 13.361}, "sites": [["Mo", "1a", 0, 0, 0], ["Mo", "1b", "1/3", "2/3", 0.4839], ["Te", "1a", 0, 0, 0.6244], ["Se", "1a", 0, 0, 0.3624], ["Se", "1b", "1/3", "2/3", 0.1228], ["Se", "1b", "1/3", "2/3", 0.8774]], "relaxed_in": "r²SCAN+rVV10", "starting_structure": "a calculated one from the Materials Project"}, "ground_state": {"method": "r²SCAN+rVV10", "program": "dft", "energy_above_hull_meV_per_atom": 21, "magnetic_order": "none"}, "notes_on_the_results": {"notes": ["Without the coupling, neither edge is a threefold level that lies clear of the other bands, so no split-off energy is given.", "Spins at the valence edge: the band's two branches lie within 1 meV of each other. Near Γ they part by 2αk, with a linear coefficient α of 0.07 eV Å across [0 0 1] and next to nothing along it. The spins circle round the point at right angles to k, in Rashba's pattern. Their component along any one axis makes up at most 50% of their squared length, with each direction of k weighted by its splitting squared. Rashba's pattern makes up 100% of the spins' squared length, with the same weights.", "Spins at the conduction edge: the band's two branches lie 19 meV apart, with their spins along [0 0 1]. The edge is a valley away from the k-points at which time reversal makes them meet, so it has no linear coefficient.", "The remaining notes are on the crystal's structure and ground state.", "Learned potentials relaxed some other structures of this formula and put them higher, and DFT didn't calculate them, so one may still be lower."]}, "run_times": {"this_property": ["r²SCAN single point, 2 runs (6 atoms): 9 s (98 k-points) and 12 s (363 k-points) on 4 vCPUs (Intel Xeon).", "r²SCAN single point with band energies, 2 runs (6 atoms, 225 k-points): 5 s (bands at 6 k-points) and 20 s (bands at 116 k-points) on 4 vCPUs.", "r²SCAN+SOC single point with band energies (6 atoms, 144 k-points, with a search for the band edges over many further k-points): 23 s on 16 vCPUs (AMD EPYC).", "Together these used 9.2 vCPU-minutes."]}}